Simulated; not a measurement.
{"formula": "SnP2N4", "space_group": "Cmm2", "property": "surface energy and band edges", "of": {"face": "(1 1 0)", "terminations": ["half a plane of Sn2N4, with 2 N at 0.56 Å beneath it as cut", "half a plane of Sn2N4, with 2 P at 0.90 Å beneath it as cut"]}, "method": {"name": "r²SCAN on a slab, with HSE06 for the band edges that are marked so", "program": "dft", "known_error": "In our tests on ten faces, ionisation energies were on average 0.4 eV off in HSE06 and 0.8 in r²SCAN, and up to 1.1 and 1.7 too low (MgO), and seven faces' affinities 0.3 and 0.4 eV off on average, and up to 0.9 and 1.2; the surface energy is untested."}, "notes": ["The band edges are the crystal's own, and leave out the face's states in the gap, which either side may hold.", "The cut leaves half of one plane on each side, and a face that ends in a whole plane can have very different values.", "The cut breaks 5.8 P–N (1.64 to 1.66 Å) and 2.9 Sn–N (2.25 to 2.26 Å) bonds per nm², for the two new faces together.", "The slab's two sides differ, so its energy and stress are their means, and any pair of numbers is in the order of the terminations.", "The slab is bare and stoichiometric. A learned potential (PET-OMat) chose its cut and starting positions, from which r²SCAN relaxed it, with its middle held. A reconstruction may have been missed.", "The values leave out spin–orbit coupling.", "The remaining notes are on the crystal's structure and ground state.", "The gap in r²SCAN is typically 20 to 30% too narrow, by our tests."], "structure": {"cell": {"a": 11.743, "b": 11.845, "c": 8.249}, "sites": [["Sn", "4d", 0.1478, 0, 0], ["Sn", "4e", 0, 0.1492, 0.2921], ["Sn", "4e", 0, 0.349, 0.7813], ["P", "4c", 0.25, 0.25, 0.3981], ["P", "4c", 0.25, 0.25, 0.8948], ["P", "8f", 0.124, 0.3778, 0.1465], ["P", "8f", 0.1284, 0.1237, 0.6404], ["N", "4d", 0.1421, 0, 0.7278], ["N", "4d", 0.3571, 0, 0.2188], ["N", "4e", 0, 0.1443, 0.5646], ["N", "4e", 0, 0.3536, 0.0592], ["N", "8f", 0.1364, 0.2158, 0.7915], ["N", "8f", 0.1377, 0.2791, 0.2833], ["N", "8f", 0.2168, 0.1399, 0.4991], ["N", "8f", 0.2179, 0.3633, 0.9974]], "relaxed_in": "r²SCAN", "starting_structure": "a calculated one from the Open Quantum Materials Database", "slab": {"atoms": 126, "thickness_A": 25.0, "surface_cell": {"a": 8.25, "b": 8.34, "gamma": 90.0}}}, "values": {"mean_surface_energy_J_per_m2": 1.49, "ionisation_energy_eV": [6.51, 5.86], "electron_affinity_eV": [3.21, 2.56], "ionisation_energy_hse06_eV": [6.82, 6.13], "electron_affinity_hse06_eV": [2.99, 2.3], "filled_surface_states_above_valence_top_eV": 0.18, "empty_surface_states_below_conduction_bottom_eV": 1.38, "mean_tensile_surface_stress_averaged_over_directions_N_per_m": -0.2, "outer_atoms_move_out_from_slab_middle_A": [{"Sn": 0.83, "N": -0.1}, {"Sn": 0.19, "N": -0.1}]}, "ground_state": {"method": "r²SCAN", "program": "dft", "energy_above_hull_meV_per_atom": 0, "magnetic_order": "none"}, "run_times": {"this_property": ["The learned potential PET-OMat, first guess at the structure, which DFT may not use (42 atoms): 15 s on 4 vCPUs (AMD EPYC).", "The learned potential PET-OMat, screening and relaxations of candidate slabs, 4 runs (at most 128 atoms): from 1.9 min (1 face) to 10 min (12 faces) on 16 vCPUs, summing to 18 min.", "r²SCAN single point, 23 runs: from 24 s (84 atoms, 4 k-points, cell with vacuum) to 4.9 min (126 atoms, 35 k-points, cell with vacuum) on 16 vCPUs, summing to 40 min.", "r²SCAN single point, 4 runs (42 atoms): from 35 s (3×3×3 k-mesh) to 48 s (30 k-points) on 4 vCPUs (Intel Xeon), summing to 2.6 min.", "r²SCAN relaxation in a fixed cell, 6 runs (cell with vacuum): from 21 s (84 atoms, 4 k-points, 6 steps) to 91 s (84 atoms, 4 k-points, 11 steps) on 16 vCPUs, summing to 5.5 min.", "r²SCAN single point with band energies, 3 runs (126 atoms, cell with vacuum): from 2.6 min (6 k-points, bands at 14 k-points) to 3.5 min (9 k-points, bands at 20 k-points) on 16 vCPUs, summing to 9.1 min.", "r²SCAN single point with band energies (42 atoms, 3×3×3 k-mesh, bands at 1 k-point): 61 s on 4 vCPUs (Intel Xeon).", "HSE06 single point with band energies, 2 runs (42 atoms, 3×3×3 k-mesh): 39 s (bands at 1 k-point) and 60 s (bands at 4 k-points) on 32 vCPUs.", "HSE06 single point, 3 runs (84 atoms, 4 k-points, cell with vacuum): 2.1 to 3.6 min each on 16 vCPUs, summing to 8.0 min.", "Together these used 23 vCPU-hours.", "These runs were for 7 cuts of its faces together."]}}